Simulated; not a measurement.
{"material": "amorphous Mg₀.₅Si₀.₅O₀.₉₁N₀.₃₉ on 4H-SiC", "family": "amorphous insulators on GaN and silicon carbide", "design": {"channel": "4H-SiC", "host": "Si", "guest": "Mg", "share": 0.5, "nitrogen": 0.3}, "what": "one cell of amorphous Mg₀.₅Si₀.₅O₀.₉₁N₀.₃₉", "formula": "Mg28N22O51Si28", "method": "Quenched from the melt with the learned potential PET-MAD, which also gave the vibrations, and relaxed with its cell in r²SCAN (our DFT code). The gap with vibrations is from one snapshot, so its difference from the gap at rest is noisy. A gap is at Γ. It passes over one filled level for every 20 anions, and up to as many empty ones that are spread over fewer than ten atoms. The optical permittivity is from r²SCAN in VASP.", "check_against_measurements": {"summary": "Barriers for holes were compared with 18 photoemission values from three groups, mostly of simple oxides on GaN. A change of insulator within one group's values was 0.63 eV off, against 1.03 eV for predicting no change, but among the metal oxides alone it was hardly better than predicting no change. Barriers for electrons failed the same check (1.6 eV off, no better than no change), and oxynitrides, the interface's own dipole and the other properties are unchecked.", "properties": {"barrier for holes": {"bar": "missed, with an error in a change of 0.63 eV, where 0.5 was allowed and predicting no change gives 1.03", "least_change_taken_as_resolved": "0.65 eV"}}, "failed": {"barrier for electrons": "an error in a change of 1.63 eV, against a bar of 0.50 and 1.60 for predicting no change"}}, "known_limit": "Against 12 measured cases on GaN and SiC, ten of this method's conduction edges were within about 0.8 eV, as often high as low. MgO's was about 3 eV too low, and that of an oxide of Al and Ti 1.5 eV too high. So a change in the barrier for electrons between insulators was no better than predicting none.", "caveats": ["By our own rule, a cell is partly crystallised if its cations' strongest Bragg peak is over half a perfect crystal's. Glassy ones have 0.15 to 0.4 of it, and some lie between.", "The hybrid's gaps of these glasses can miss those of real films by about 2 eV either way. Silica's is 9.9 eV against a measured 8.9 (Afanas'ev and Stesmans, 2000), and MgO's barriers on GaN are 2.3 eV for holes and 0.1 for electrons, against a measured 1.2 and 2.8 (Supardan and colleagues, 2019)."], "quench_ps": 14.4, "partly_crystallised": false, "density_g_cm3": 2.767, "optical_permittivity_zz": 2.928, "gap_ev": {"r2scan": 3.535, "hse06": 4.416, "dielectric_dependent_pbe0": 5.943, "dielectric_dependent_pbe0_with_vibrations": 5.461}, "cations": {"Mg": {"anions_around": 4.536, "median_bond_angstrom": 2.1}, "Si": {"anions_around": 4.0, "median_bond_angstrom": 1.664}}, "largest_force_left_ev_angstrom": 0.046, "structure_from_learned_potential": {"lattice_angstrom": [[11.607, 0.0, 0.0], [0.0, 11.607, 0.0], [0.0, 0.0, 11.607]], "sites_fractional": [["Mg", 0.7992, 0.8206, 0.2323], ["Si", 0.2794, 0.8065, 0.7579], ["Si", 0.4848, 0.5026, 0.6836], ["O", 0.3624, 0.7692, 0.8653], ["O", 0.3128, 0.8828, 0.4293], ["Si", 0.449, 0.4815, 0.9544], ["Mg", 0.5371, 0.786, 0.6343], ["O", 0.25, 0.3833, 0.4223], ["Si", 0.5254, 0.6869, 0.308], ["Si", 0.0755, 0.6414, 0.4541], ["O", 0.2391, 0.3297, 0.6442], ["Si", 0.2208, 0.9902, 0.4373], ["O", 0.0526, 0.7151, 0.9062], ["O", 0.4981, 0.2052, 0.8235], ["Si", 0.0837, 0.4032, 0.1346], ["N", 0.678, 0.0468, 0.9035], ["Mg", 0.7381, 0.8787, 0.9467], ["O", 0.4458, 0.5873, 0.2421], ["N", 0.808, 0.6426, 0.5769], ["O", 0.8381, 0.0944, 0.0724], ["O", 0.8707, 0.6435, 0.15], ["N", 0.9826, 0.3119, 0.078], ["Si", 0.3158, 0.303, 0.0484], ["Mg", 0.95, 0.3863, 0.3972], ["Si", 0.0457, 0.0189, 0.2455], ["N", 0.0277, 0.5166, 0.5235], ["O", 0.0015, 0.1339, 0.3213], ["Mg", 0.6993, 0.5157, 0.6109], ["O", 0.1125, 0.1353, 0.8618], ["Si", 0.5529, 0.893, 0.1373], ["N", 0.1252, 0.995, 0.55], ["N", 0.3745, 0.5199, 0.588], ["Mg", 0.9651, 0.0922, 0.4815], ["N", 0.9301, 0.9292, 0.219], ["O", 0.9732, 0.327, 0.8529], ["O", 0.5363, 0.0318, 0.1407], ["Si", 0.7862, 0.914, 0.5012], ["N", 0.4254, 0.9981, 0.8779], ["O", 0.9273, 0.9151, 0.5012], ["O", 0.6594, 0.6615, 0.2811], ["O", 0.3178, 0.1312, 0.7288], ["O", 0.8941, 0.1113, 0.8486], ["Mg", 0.2916, 0.2529, 0.3202], ["Si", 0.8689, 0.2828, 0.6368], ["O", 0.6862, 0.8564, 0.1126], ["O", 0.8184, 0.3096, 0.29], ["Si", 0.2103, 0.486, 0.9471], ["Mg", 0.9041, 0.2045, 0.193], ["Mg", 0.6216, 0.661, 0.85], ["Si", 0.7307, 0.4149, 0.2983], ["Mg", 0.0404, 0.8833, 0.863], ["Mg", 0.1243, 0.1979, 0.0258], ["Si", 0.465, 0.862, 0.8898], ["O", 0.1906, 0.7036, 0.7219], ["O", 0.9762, 0.6752, 0.3524], ["Si", 0.9369, 0.5789, 0.2565], ["O", 0.5764, 0.8233, 0.8147], ["Si", 0.0377, 0.8803, 0.5828], ["O", 0.8267, 0.518, 0.3376], ["O", 0.978, 0.8637, 0.7082], ["Mg", 0.6196, 0.303, 0.7617], ["O", 0.5238, 0.0443, 0.6578], ["O", 0.747, 0.8368, 0.3957], ["Mg", 0.6861, 0.0339, 0.7267], ["Mg", 0.545, 0.1197, 0.2863], ["N", 0.2176, 0.3371, 0.1681], ["O", 0.7275, 0.8877, 0.6269], ["N", 0.3271, 0.5609, 0.9884], ["Mg", 0.4578, 0.1094, 0.5143], ["Mg", 0.4169, 0.6738, 0.0846], ["O", 0.8433, 0.4892, 0.9752], ["Mg", 0.3299, 0.6835, 0.521], ["Mg", 0.4973, 0.4196, 0.1959], ["N", 0.0661, 0.0557, 0.1028], ["O", 0.365, 0.8104, 0.6478], ["N", 0.4632, 0.2805, 0.2947], ["N", 0.4913, 0.7401, 0.4463], ["Si", 0.3195, 0.3933, 0.5433], ["Si", 0.4466, 0.0869, 0.7655], ["N", 0.4612, 0.4448, 0.8143], ["Si", 0.4463, 0.868, 0.3813], ["O", 0.5593, 0.5776, 0.9912], ["Mg", 0.3442, 0.3053, 0.7944], ["Mg", 0.1885, 0.1527, 0.622], ["N", 0.4799, 0.8187, 0.2428], ["Si", 0.7316, 0.1793, 0.5169], ["Si", 0.0904, 0.6433, 0.7953], ["O", 0.1605, 0.9762, 0.3117], ["O", 0.2, 0.9108, 0.808], ["Mg", 0.508, 0.1174, 0.9884], ["O", 0.7771, 0.2731, 0.9509], ["Mg", 0.714, 0.5555, 0.0793], ["Mg", 0.9114, 0.6511, 0.9738], ["O", 0.8614, 0.2527, 0.4924], ["Mg", 0.2573, 0.0521, 0.8871], ["N", 0.8526, 0.4239, 0.6554], ["Mg", 0.8378, 0.7563, 0.7126], ["O", 0.1435, 0.515, 0.8194], ["O", 0.632, 0.4188, 0.4032], ["N", 0.7438, 0.2012, 0.6636], ["O", 0.205, 0.6292, 0.4044], ["Mg", 0.7626, 0.67, 0.4162], ["O", 0.9122, 0.9023, 0.9744], ["O", 0.9708, 0.6168, 0.7279], ["Si", 0.5325, 0.3105, 0.4182], ["O", 0.7815, 0.0533, 0.4772], ["O", 0.5016, 0.994, 0.3964], ["O", 0.7794, 0.7211, 0.8779], ["O", 0.5694, 0.6207, 0.6909], ["N", 0.0381, 0.4736, 0.2566], ["Si", 0.9999, 0.1927, 0.8072], ["O", 0.4308, 0.3005, 0.5231], ["O", 0.4864, 0.8288, 0.0265], ["N", 0.6111, 0.1923, 0.4458], ["Mg", 0.2183, 0.4947, 0.3038], ["O", 0.6656, 0.4374, 0.1803], ["O", 0.0821, 0.7578, 0.5323], ["Mg", 0.0887, 0.4002, 0.6908], ["O", 0.3161, 0.161, 0.029], ["Si", 0.7869, 0.1293, 0.942], ["O", 0.1034, 0.5089, 0.0396], ["N", 0.0052, 0.221, 0.662], ["Si", 0.8934, 0.3591, 0.9696], ["O", 0.5837, 0.4089, 0.6381], ["N", 0.2344, 0.3428, 0.9305], ["Si", 0.9378, 0.9853, 0.0836], ["Si", 0.9142, 0.5496, 0.6118], ["N", 0.4508, 0.3607, 0.0419], ["O", 0.2868, 0.1165, 0.4506]]}, "structure_after_r2scan": {"lattice_angstrom": [[11.12, 0.001, -0.005], [0.001, 11.868, -0.325], [-0.005, -0.325, 11.791]], "sites_fractional": [["Mg", 0.83, 0.8283, 0.2389], ["Si", 0.2719, 0.8076, 0.7565], ["Si", 0.4838, 0.5168, 0.687], ["O", 0.3542, 0.7789, 0.8665], ["O", 0.3141, 0.8707, 0.4377], ["Si", 0.4536, 0.4882, 0.9506], ["Mg", 0.543, 0.7996, 0.6673], ["O", 0.2295, 0.393, 0.4175], ["Si", 0.5037, 0.6642, 0.2942], ["Si", 0.0872, 0.6706, 0.441], ["O", 0.2338, 0.3298, 0.6349], ["Si", 0.2345, 0.9868, 0.4441], ["O", 0.0454, 0.7101, 0.895], ["O", 0.5091, 0.2015, 0.8049], ["Si", 0.0882, 0.4222, 0.1293], ["N", 0.6648, 0.0528, 0.9384], ["Mg", 0.7337, 0.8808, 0.9543], ["O", 0.4163, 0.5609, 0.2452], ["N", 0.7941, 0.6083, 0.563], ["O", 0.8584, 0.1101, 0.0838], ["O", 0.8753, 0.6589, 0.1515], ["N", 0.9836, 0.3237, 0.0831], ["Si", 0.3222, 0.3166, 0.0378], ["Mg", 0.0247, 0.4096, 0.4012], ["Si", 0.0934, 0.0402, 0.2346], ["N", 0.0447, 0.5523, 0.4991], ["O", 0.0609, 0.1627, 0.307], ["Mg", 0.7255, 0.453, 0.5552], ["O", 0.0897, 0.1373, 0.8815], ["Si", 0.5481, 0.8811, 0.1477], ["N", 0.1124, 0.0002, 0.5319], ["N", 0.3649, 0.5253, 0.5944], ["Mg", 0.969, 0.0575, 0.421], ["N", 0.9525, 0.9684, 0.2367], ["O", 0.9519, 0.3265, 0.8578], ["O", 0.5192, 0.0151, 0.1557], ["Si", 0.7588, 0.8931, 0.5086], ["N", 0.4135, 0.0028, 0.8859], ["O", 0.9022, 0.9262, 0.5046], ["O", 0.6386, 0.6316, 0.2584], ["O", 0.3027, 0.1318, 0.7434], ["O", 0.8626, 0.1173, 0.8471], ["Mg", 0.2805, 0.2732, 0.299], ["Si", 0.8858, 0.2596, 0.6131], ["O", 0.6901, 0.8537, 0.128], ["O", 0.8636, 0.3282, 0.3224], ["Si", 0.2055, 0.4877, 0.9367], ["Mg", 0.9257, 0.2244, 0.2068], ["Mg", 0.6215, 0.6671, 0.862], ["Si", 0.7568, 0.4159, 0.3031], ["Mg", 0.021, 0.8713, 0.8578], ["Mg", 0.1266, 0.2103, 0.0304], ["Si", 0.459, 0.8711, 0.8989], ["O", 0.1889, 0.6991, 0.7168], ["O", 0.9893, 0.7041, 0.3387], ["Si", 0.942, 0.5973, 0.2572], ["O", 0.5832, 0.834, 0.8368], ["Si", 0.0227, 0.8941, 0.58], ["O", 0.8273, 0.5387, 0.3271], ["O", 0.9611, 0.8669, 0.701], ["Mg", 0.6055, 0.3271, 0.7565], ["O", 0.5207, 0.0227, 0.6763], ["O", 0.7423, 0.8254, 0.3877], ["Mg", 0.6789, 0.0849, 0.7627], ["Mg", 0.5247, 0.1039, 0.2955], ["N", 0.2246, 0.3551, 0.1558], ["O", 0.71, 0.8289, 0.6158], ["N", 0.3241, 0.5659, 0.976], ["Mg", 0.4837, 0.0656, 0.5225], ["Mg", 0.4038, 0.6847, 0.0714], ["O", 0.832, 0.4905, 0.9862], ["Mg", 0.3386, 0.6824, 0.5297], ["Mg", 0.5093, 0.4047, 0.1923], ["N", 0.0989, 0.0521, 0.0924], ["O", 0.3645, 0.8155, 0.6521], ["N", 0.4639, 0.2716, 0.2856], ["N", 0.4951, 0.7211, 0.4323], ["Si", 0.3094, 0.4024, 0.5397], ["Si", 0.4359, 0.0839, 0.7739], ["N", 0.4672, 0.4444, 0.8108], ["Si", 0.4453, 0.8453, 0.377], ["O", 0.5603, 0.5866, 0.9974], ["Mg", 0.3431, 0.3055, 0.7857], ["Mg", 0.188, 0.1498, 0.6167], ["N", 0.4626, 0.7945, 0.2334], ["Si", 0.7186, 0.1544, 0.5271], ["Si", 0.0864, 0.6365, 0.7843], ["O", 0.2044, 0.9928, 0.3066], ["O", 0.1841, 0.9094, 0.8032], ["Mg", 0.4964, 0.105, 0.0127], ["O", 0.7667, 0.2747, 0.9779], ["Mg", 0.707, 0.5595, 0.1079], ["Mg", 0.9088, 0.6439, 0.9757], ["O", 0.862, 0.1775, 0.4884], ["Mg", 0.2357, 0.0492, 0.8929], ["N", 0.9109, 0.397, 0.591], ["Mg", 0.8246, 0.7299, 0.7017], ["O", 0.1376, 0.5113, 0.8112], ["O", 0.6479, 0.4032, 0.4029], ["N", 0.7399, 0.2224, 0.6592], ["O", 0.2238, 0.6542, 0.3969], ["Mg", 0.7087, 0.6669, 0.4236], ["O", 0.9145, 0.9107, 0.991], ["O", 0.9648, 0.6053, 0.7126], ["Si", 0.5312, 0.3015, 0.4113], ["O", 0.7029, 0.0186, 0.5312], ["O", 0.5112, 0.966, 0.3877], ["O", 0.7863, 0.7234, 0.8775], ["O", 0.5443, 0.6408, 0.7146], ["N", 0.0537, 0.5, 0.2491], ["Si", 0.9821, 0.1909, 0.8145], ["O", 0.4286, 0.323, 0.5086], ["O", 0.4794, 0.833, 0.0294], ["N", 0.6022, 0.1827, 0.4463], ["Mg", 0.2471, 0.5194, 0.2969], ["O", 0.6889, 0.4137, 0.1841], ["O", 0.083, 0.7791, 0.5294], ["Mg", 0.0744, 0.3797, 0.7103], ["O", 0.3244, 0.177, 0.0288], ["Si", 0.7792, 0.1363, 0.9671], ["O", 0.0937, 0.5135, 0.0271], ["N", 0.0104, 0.2073, 0.6766], ["Si", 0.8828, 0.3629, 0.9821], ["O", 0.5911, 0.4312, 0.638], ["N", 0.233, 0.3469, 0.9224], ["Si", 0.9541, 0.9994, 0.0928], ["Si", 0.9262, 0.5455, 0.5829], ["N", 0.46, 0.3745, 0.0335], ["O", 0.3132, 0.0978, 0.4859]]}, "run_times": ["r²SCAN and HSE06 on the channel's crystal in our DFT code (8 atoms): 8 s on 16 vCPUs (Intel Xeon).", "melt, quench and vibrations of the glass with PET-MAD, 6 runs (129 atoms): 1,989 to 4,084 s each on 4 vCPUs (AMD EPYC).", "r²SCAN relaxation of the glass in our DFT code, 6 runs (129 atoms): 101 to 520 s each on 16 vCPUs (AMD EPYC, Intel Xeon).", "levels of the glass in our DFT code, once with HSE06 and twice with dielectric-dependent PBE0, 6 runs (129 atoms): 189 to 385 s each on 16 vCPUs (AMD EPYC, Intel Xeon).", "melt and quench of the insulator on the channel with PET-MAD, 10 runs (298 atoms): 1,140 to 3,279 s each on 16 vCPUs (AMD EPYC).", "r²SCAN relaxation of the stack in our DFT code, 10 runs (394 atoms): 217 to 723 s each on 16 vCPUs (AMD EPYC)."]}